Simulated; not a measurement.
{"formula": "K2LiInBi2", "space_group": "Ibam", "property": "effective masses", "method": {"name": "r²SCAN+rVV10 without spin–orbit coupling or phonons, as the bare bands' conductivity masses, averaged over each edge's carriers at 300 K", "program": "The DFT code and BoltzTraP2 26.3.1", "known_error": "In our tests on two lead chalcogenides, of whose gaps spin–orbit coupling takes much, masses without it were about four times the measured ones or more."}, "notes": ["A carrier's mass is the harmonic mean over directions.", "The distance to the next band is the least at one k-point, among the states within 0.1 eV of the edge.", "Coordinates of k are in the reciprocal axes of the conventional cell.", "The remaining notes are on the crystal's structure and ground state.", "Without spin–orbit coupling, the gap in r²SCAN+rVV10 of a compound of Pb, Bi or Po can be far wider than the real one, as it is in PbTe and Bi₂Te₃.", "With spin–orbit coupling a gap in r²SCAN+rVV10 is usually too narrow, so it needn't be nearer the real one than the gap without."], "caution": "Some of these results are doubtful; see the notes after them.", "structure": {"cell": {"a": 6.879, "b": 16.38, "c": 7.041}, "sites": [["K", "8j", 0.2469, 0.1695, 0], ["Li", "4a", 0, 0, 0.25], ["In", "4b", 0.5, 0, 0.25], ["Bi", "8j", 0.2468, 0.3954, 0]], "relaxed_in": "r²SCAN+rVV10", "starting_structure": "a calculated one from the Alexandria database"}, "values": {"electron_mass_mₑ": 0.61, "electron_masses_by_direction_mₑ": {"along a": 0.36, "along c": 0.88, "along b": 1.0}, "electron_density_of_states_mass_mₑ": 0.66, "effective_density_of_conduction_states_at_300_K_per_cm3": 1.3e+19, "conduction_bottom_at": "zone-boundary point k = (0, 1, 0)", "distance_to_the_next_conduction_band_eV": 0.83, "hole_mass_mₑ": 0.53, "hole_masses_by_direction_mₑ": {"along a": 0.31, "along c": 0.41, "along b": 35}, "hole_density_of_states_mass_mₑ": 1.2, "effective_density_of_valence_states_at_300_K_per_cm3": 3.3e+19, "valence_top_at": "Γ", "distance_to_the_next_valence_band_eV": 0.05}, "ground_state": {"method": "r²SCAN+rVV10", "program": "dft", "energy_above_hull_meV_per_atom": 0, "magnetic_order": "none"}, "notes_on_the_results": {"notes": ["Spin–orbit coupling, which is left out, takes much of HSE06's gap, so the real masses may be far from these, and even several times lighter.", "With spin–orbit coupling HSE06 leaves little or no gap, so the real crystal may be a semimetal without these band edges.", "The remaining notes are on the crystal's structure and ground state.", "Spin–orbit coupling takes the ground state's density of states at the Fermi level from 0.00 to 0.03 per eV per atom."]}, "run_times": {"this_property": ["r²SCAN+rVV10 single point with band energies, 6 runs (12 atoms, 64 k-points): from 10 s (bands at 32 k-points) to 35 s (bands at 320 k-points) on 16 vCPUs, summing to 2.2 min.", "BoltzTraP2, band interpolation and Boltzmann transport (12 atoms, 5 bands, 698 irreducible k-points): 13 s on 4 vCPUs (AMD EPYC).", "Together these used 36 vCPU-minutes."]}}